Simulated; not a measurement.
{"formula": "Tb6Co2Ga", "space_group": "Immm", "property": "altermagnetism and spin splitting", "method": {"name": "r²SCAN", "program": "our DFT code", "known_error": "Its classing of a given order agreed with a second analysis for all 137 antiferromagnets in our tests, so it is as sure as the calculated order and structure."}, "notes": ["The class leaves out the moments of the 4f electrons that are held in the core, and so holds only while those have no order of their own.", "The remaining notes are on the crystal's structure and ground state.", "Tb is calculated as trivalent, with its 4f electrons held in the core, so their moment and levels are left out. Its PAW file is pslibrary's, regenerated with an added f projector that was set by agreement with VASP.", "r²SCAN puts the magnetic metals Cr, Fe and Co too low in energy beside many of their compounds, so one that has been made can seem unstable, most of all where that element is among its competing phases.", "r²SCAN can give a metal moments that are too large, or that the real one lacks, and can choose the wrong order."], "structure": {"cell": {"a": 9.237, "b": 9.651, "c": 9.828}, "sites": [["Tb", "8l", 0, 0.3047, 0.2389], ["Tb", "8m", 0.1874, 0, 0.1724], ["Tb", "8n", 0.28, 0.3211, 0], ["Co", "4g", 0, 0.1639, 0], ["Co", "4i", 0, 0, 0.3881], ["Ga", "2b", 0, 0.5, 0.5], ["Ga", "2d", 0.5, 0, 0.5]], "relaxed_in": "r²SCAN", "starting_structure": "a calculated one from the Materials Project"}, "values": {"is_altermagnet_without_4f_moments": false, "largest_spin_moment_within_a_sphere_without_4f_moments_μB": 0.89}, "ground_state": {"method": "r²SCAN", "program": "our DFT code", "energy_above_hull_meV_per_atom": 12, "magnetic_order_without_4f_moments": "antiferromagnetic"}, "notes_on_the_results": {"notes": ["In the calculated order, spins are parallel out to 4.13 Å, and opposed in all of the Co1–Co2 pairs at 5.75 Å and in none at 6.22 Å. An element's sites are numbered as they come in the structure. The real crystal's pattern can be another.", "It isn't an altermagnet, since a translation takes one spin's atoms to the other's, which makes the two spins' bands the same at every k-point. None of the orders that were searched is one."]}}